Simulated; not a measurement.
{"film": "TiSi2", "face": "C54-TiSi₂(131)", "precursor": "Ti(C6H6)2", "co_reactants": ["SiH4", "H2"], "abbreviations": {"C6H6": "benzene, C6H6"}, "about": "A calculated cycle of thermal atomic layer deposition (ALD), in growth on one face of the film itself, so it says nothing of nucleation on another material. Its values are calculated, and use a measurement only where they say so. The precursor and the process may never have been tried, and volatility wasn't calculated. * marks an adsorbed species, (g) a gas and (s) a solid. Formulas show which atoms are joined, and no multiple bonds.", "caveat": "In rev-vdW-DF2's tests of this slab with Cl, CO and an adatom, a finer k-mesh than the energies' moved an energy of adsorption by up to 0.01 eV (0.8%), a wider cell (where the site was the same) by 0.008 eV (0.5%), and more held layers by 0.01 eV (0.7%), where the percentages are of those energies' mean size. By rev-vdW-DF2's static energies this ending would take up more Si even at the film's Si-poor limit, so a lone fragment here binds to a face that would probably be partly covered. The film is taken to be this form of the crystal, though it may grow in another, or be amorphous.", "series": ["Thermal ALD on C54-TiSi₂(131) with SiH4 and then H2, in which the metal's precursor changes", "Thermal ALD on C54-TiSi₂(131) from Ti(C6H6)2, in which the co-reactant changes", "Thermal ALD from Ti(C6H6)2 and SiH4 and then H2, in which the film or its face changes"], "conditions": "Ti(C6H6)2 at 10 Pa for 2 s, then SiH4 at 100 Pa for 10 s, then H2 at 100 Pa for 10 s, each followed by 5 s in vacuum.", "method": {"slab": "The slab was cut from the crystal at rev-vdW-DF2's lattice (a = 4.805, b = 8.267, c = 8.541 Å), and is 7.5 Å thick, with its lowest 50% of atoms held and Si and Ti outermost. In rev-vdW-DF2 its surface energy is 10% above that of the lowest face that was tried, (111), at chemical potentials midway between those of the film's equilibria with its two neighbouring solids.", "dft": "Plane-wave PAW DFT in our DFT code. Each adsorbed fragment and each step was calculated alone on a slab about 11 to 14 Å wide. Learned potentials proposed poses and paths, and rev-vdW-DF2 gave the structures and the adsorbates' harmonic vibrations. r²SCAN+rVV10, optB88-vdW and RPBE are single points on those. optB88-vdW is close kin to rev-vdW-DF2, so their agreement shows little. RPBE has no dispersion, and can leave a molecule unbound on those structures, which acts as a false barrier to its landing, so its kinetics means little for bulky precursors.", "network": "The steps were listed by rule: the loss of each ligand, the scissions of small fragments, chosen transfers of H and of ligands, and the ways to volatile products. A step outside that list may be faster. A metal complex or silane that any of our cycles doses is taken only in the pose in which it lands, even where a step makes it on the face. Some have a form that is lower by 0.2 to about 2 eV, so such a step can be far too slow. A larger ligand breaks down only by the one or two routes that a rough search with the learned potential PET-MAD found easiest, and takes H in one order. That choice matters: for one Ru precursor, adding other cycles' carbon fragments cut the growth 7 to 600 times, and the precursor's own deposition thousands of times.", "rates": "Harmonic transition-state theory, on the adsorbates' own modes less a saddle's lowest, with those under 50 cm⁻¹ raised to that, and ideal gases with their full entropy. There's no tunnelling, and equivalent paths count once. Diffusion and a molecule's landing in its adsorbed state are assumed to have no barrier. An atom joins or leaves a solid, with no barrier, as a bare adatom. On a flat face a lone one usually lies well above the solid, so the last ligand may leave more easily at a real step or island. A metal atom can also do so with one of the face's O, as at a kink, and in a further run with one halogen. Either can give etching, which may or may not be real. Where DFT's layers of a compound film's own elements, or of Al or Zn, gather into islands, atoms also pass straight between those and the solids, which can speed etching as well as growth, though a step's values are a lone adatom's. Other atoms first have to leave theirs.", "simulation": "Our own mean-field rate equations, with 15 sites a nm² and nothing fitted to measurements, ran from the clean face for up to 100 cycles. Residues can go on building up for thousands, so even a growth that isn't marked as still changing may later fall, or stop. By-products never return, one with a metal, Si or B but no C or H leaves no faster than its vapour pressure in that functional allows (where it isn't also a reactant, and the calculated solids and 100 Pa of O2 can make it up; RPBE's is often many powers of ten above the others', and can give false etching), and the face keeps its structure. In a cycle, residues stay on top and block the face, and a solid that their chemical potentials favour is only noted. The precursor was also run by itself, on the steps that all its cycles on this face share, and once more with its metal's carbides, nitrides, oxides and phosphides free to grow and one atomic layer of the film within reach. Any carbon of its own can also become graphite, with no barrier, in a third such run, and in no other. In those three its own O, and its N except on a nitride, are crowded as its other fragments are. No other solid has a surface of its own, so the model can miss the growth of an oxide that ends a real window. The cycles ended sooner only where they repeated exactly, or were very slow to integrate. Any others are marked as still changing if their deposit varied by over 5% plus 0.005 atoms a nm² in the last 30, unless they swing. A swing's mean can depend on the time steps. The metal and each calculated compound of the film's two elements can grow, with no barrier to nucleation or to mixing, though a bare metal atom reaches a compound only through its pure solid, and one atomic layer of the earlier film can react in each cycle, or in the whole of a reactant's run by itself. Many windows rest on that depth. Si or B that nothing takes up stays adsorbed, so its dose limits itself by assumption. Bare foreign adatoms that are under 1e-20 a site name no solid, unless the face also holds islands of them, or bare carbon chains.", "crowding": "A fragment's binding weakens as in DFT's layers of it, or of one with the same two or more atoms other than H, and steeply beyond the densest, which a small cell can make too sharp for a large ligand. Any other, and NH3, is raised by the layer's spreading pressure times its van der Waals footprint, and if it's volatile by at most its binding. Any attraction in DFT's layers is left out, unless single atoms gather into islands. A gas with a calculated vapour pressure counts as volatile above 1e-4 Pa, a sharp switch that can itself start or stop the growth. Only this cycle's own layers lend their curves, so another cycle on this face may crowd the same fragment differently. A molecule that may lie on top of the layer takes almost no room, so one that evaporates slowly can pile up past a layer. A metal complex's saddle is raised as its reactants are, and any other by the mean of its two sides. There are no hydrogen bonds between unlike species, so NH3 and H2O are hindered too much. In 5678 of our rev-vdW-DF2 calculations of a fragment or a saddle in a layer of another, made after this rule was chosen, the mean rise was 0.52 eV, and 0.80 eV by this rule, whose mean error was 0.50 eV (77% of the rises' mean size). 40% of those layers were of O, CO, Cl or F, and 75% on pure metals. A full layer can jam, since a step's products need their whole size in it, which can give a false lack of growth. Growth can be very sensitive to those sizes: making one residue 7% smaller cut one cycle's a hundredfold, and giving fragments that differ only in H their own sizes, in place of one, moved some onsets by over 200 K, in several functionals alike. The model also assumes that H crowds only H, that bare metal atoms crowd only each other, that a co-reactant's own O, N, halogen, Si, B, Al or Zn species crowd only each other (but for O beside a halide or oxide precursor), and that all the rest crowd each other. In DFT's layers those groups do crowd each other. The assumption stands in for a real layer's defects and for reactions on top of it, so the groups' amounts can add up to more than a real face holds. One further run has a single group. Where a layer was calculated in two cells, and its lone fragment binds more strongly in the wider one than in the narrower, that gain is left out, as is any smaller repulsion."}, "checks_against_measurements": ["This model missed our pass mark against published processes (70% of each outcome right, and temperatures within 50 K, better than guessing their median and 75% in order). So did an earlier version, whose cases guided its changes. It ran at its own doses, on flat faces, and is fitted to no case, but wasn't built blind to any. Growth counted, self-limited or not, at any temperature that the paper tried, unless one foreign solid stayed favoured. The figures are rev-vdW-DF2's. Its new cases are too few for a pass. Of 6 processes that grew the metal, it grew it in 3, but all of those are just old cases with one more dose. In 6 that grew an oxide or a nitride, it grew no metal, but nothing else either. For 7 precursors, its temperatures of decomposition were a mean 219 K from the published ones (42% of the absolute temperature; +162 K with its sign), or 120 K (23%; +40 K) if their carbon can become graphite, against 85 K for guessing their median. Many of the published ones are only upper bounds, and one is disputed. On the old cases, which are no test of the changes, it grew the metal in 19 of the 24 that did (RPBE in 4, and rev-vdW-DF2 in 2 if every adsorbate crowds every other), and wrongly in 3 of the 11 that didn't. It was off by 78 K (16%; +58 K) in 18 lowest reported temperatures of growth, against 47 K for guessing, and by 267 K (50%; +255 K) in 8 of decomposition, or 126 K (24%; +37 K) with graphite, against 86 K. Temperatures outside 50 to 650 °C count as those ends, and without graphite 9 of the 15 precursors didn't decompose below 650 °C. Most of the processes that grew the metal burn the ligands of Ru, Rh or Ir, and none confirms the model's growth from a chloride, or of a silicide or an aluminide.", "The model also missed our pass mark on published processes for Co, Cu, Ni, Pt, W and four nitrides, with no silicide or aluminide among them. They were listed beforehand, but the model was then changed after runs on closely related cycles, and a few weren't calculated. In rev-vdW-DF2 it grew the metal in 13 of 15 that did (7 if every adsorbate crowds every other, and 4 in RPBE), though two of those were only a Cu precursor's own decomposition. The count stayed at 13 until more of nitrogen's steps were added, which made it 14, but that came after these results had been seen, so the gain is no test. It grew the metal in just 2 of 12 more that had been set aside as poorer tests. It grew a conducting nitride in 2 of 10 that did, and only from 450 °C. Of 28 that gave an oxide, another nitride or nothing, it wrongly grew the conductor in 11 (4 with that crowding), and nothing in 14. With O₂ or O₃ as the only co-reactant, all 12 processes of Co, Cu, Ni and W really gave oxides, but it gave the metal in 7. It was off by a mean 122 K (23% of the absolute temperature; +89 K with its sign) in 11 lowest reported temperatures of growth, most of all on the nitrides, against 79 K for guessing their median. In 11 temperatures of decomposition, many only bounds and none on Cu or Ni, it was off by 264 K (51%; +264 K), or 135 K (26%; +84 K) with graphite, against 66 K. Those figures count as 650 °C the 2 that didn't grow below that, and the 7 that didn't decompose (1 with graphite).", "Against the tabulated enthalpies of 26 whole reactions of 12 precursors (halides, carbonyls and RuO₄), for each molecule of precursor, the mean absolute error was 1.57 eV (47% of the mean size) in rev-vdW-DF2, 1.59 (47%) in r²SCAN+rVV10, 1.94 (57%) in optB88-vdW and 1.76 (52%) in RPBE. Every one was too far uphill in every method, so the methods' spread doesn't show this error. VASP repeated three of them in all but RPBE, and was a further 0.05 to 0.36 eV uphill (2% to 13% of the error). In rev-vdW-DF2, 93 differences between them of over 0.3 eV (5.1 on average) were 15% off, and 95% had the right sign. So rev-vdW-DF2 missed our pass mark (0.5 eV and 15%). For 3 that burn two precursors' ligands, the mean absolute error was 5.53 eV (8.9% of the mean size) in rev-vdW-DF2, 4.46 (7.1%) in r²SCAN+rVV10, 5.67 (9.1%) in optB88-vdW and 4.88 (7.8%) in RPBE. So rev-vdW-DF2 missed our pass mark (the same).", "Against 15 barriers of small molecules on Ru, Rh, Ir and NiAl, derived from measurements (three are those of functionals that match molecular beams, one of them RPBE), the mean absolute error was 0.41 eV (46% of the mean size) in rev-vdW-DF2, 0.50 (55%) in r²SCAN+rVV10, 0.35 (39%) in optB88-vdW and 0.16 (18%) in RPBE. On average rev-vdW-DF2 put the 7 from the gas 0.56 eV (77%) too low, the 5 splittings on the surface 0.29 eV (31%) too low and the 3 recombinations 0.28 eV (22%) too high. In rev-vdW-DF2, 29 differences between them of over 0.2 eV (0.87 on average) were 58% off, and 86% had the right sign. So rev-vdW-DF2 missed our pass mark (0.2 eV and 25%, with differences under 50% off and 85% right in sign). RPBE met it. Trends between faces are barely tested. No measured case had a halogen, a precursor or a large ligand, or was on Mo or a silicide.", "Against 9 binding energies of H, O and small molecules on Ru, Rh and Ir, derived from measurements, the mean absolute error was 0.33 eV (29% of the mean size) in rev-vdW-DF2, 0.49 (43%) in r²SCAN+rVV10, 0.33 (29%) in optB88-vdW and 0.29 (25%) in RPBE. In rev-vdW-DF2, all of them were too strong. RPBE's error is mostly that of NH₃ and two alkanes, which it binds too weakly or not at all. In rev-vdW-DF2, 7 differences between them of over 0.2 eV (0.61 on average) were 25% off, and 100% had the right sign. So rev-vdW-DF2 missed our pass mark (0.2 eV and 25%, with differences under 50% off and 85% right in sign). Trends between faces are barely tested. No measured case had a halogen, a precursor or a large ligand, or was on Mo or a compound."], "this_network": {"fragments": 51, "steps": {"with a saddle": 62, "with an estimated top": 1}, "layers": 11}, "how_steps_are_given": "Each functional's list is the reaction energy and the barrier (electronic, in eV), and log10 of the rate constant per second at 200, 300 and 400 °C. All are for the bare face, and count from reactants that lie apart, so crowding changes them. A rate is the constant times each reactant's coverage, and a landing's is for one site at its dose's pressure. The bonds and the prefactor are rev-vdW-DF2's, and the prefactor goes with the electronic barrier at 300 °C. The lists of fastest steps rank only scissions, chosen transfers and desorption, and not additions or most other reverse steps, which may be faster.", "cycle": {"simulation": "rev-vdW-DF2's at 375 °C", "outcome": "self-limited growth", "its last cycle's balance for each Ti atom, to two figures, without traces but with side reactions, which an endless supply of gas can make huge": "Ti(C6H6)2(g) + 11 H2(g) + 2 SiH4(g) → TiSi2(s) + 0.2 C6H6(g) + 0.24 C2H4(g) + 0.14 C2H2(g) + 10 CH4(g)", "route": "One closed route along that cycle's net flows, for one unit of TiSi2. Others run beside it, so its net reaction needn't be the balance.", "net": {"reaction": "Ti(C6H6)2(g) + 14 H2(g) + 2 SiH4(g) → TiSi2(s) + 12 CH4(g)", "electronic energy, and free energy at 200, 300 and 400 °C with each gas at 1 bar, in eV": {"rev-vdW-DF2": [-14.69, -9.66, -9.17, -8.62], "r²SCAN+rVV10": [-16.35, -11.32, -10.83, -10.28], "optB88-vdW": [-14.21, -9.18, -8.69, -8.14], "RPBE": [-16.01, -10.99, -10.49, -9.95]}, "agreement": "The functionals agree on the sign at 300 °C, where they differ by up to 2.14 eV, or 22% of its mean size.", "by_other_methods": {"about": "Enthalpy at 298 K, partly from measurement. The gases and the solid's free atoms are in each method, in Gaussians, with rev-vdW-DF2's vibrations. The atoms condense by their elements' measured enthalpies of sublimation (CRC Handbook, 2000), and a compound forms from its elements in rev-vdW-DF2. It has no spin–orbit coupling, whose lowering of a heavy atom would put deposition further downhill. No rate or simulation uses it. Against the tabulated enthalpies of 12 reductions of gaseous halides and oxides by H₂, the mean absolute error was 0.46 eV (20% of the mean size) in ωB97M-V, 0.55 (23%) in ωB97M(2) and 0.35 (15%) in CCSD(T). So ωB97M-V missed our pass mark (0.5 eV and 15%). On the 26 reactions by which the slabs' methods were checked, the mean absolute error was 0.72 eV (21% of the mean size) in ωB97M-V, 0.85 (25%) in ωB97M(2) and 0.32 (9.4%) in CCSD(T). On the 3 that burn ligands, the mean absolute error was 1.68 eV (2.7% of the mean size) in ωB97M-V, 1.68 (2.7%) in ωB97M(2) and 0.32 (2.1%) in CCSD(T) (on the 1 that gave a value). No scored case had Rh or Ir.", "enthalpy_at_25_°C_eV": {"CCSD(T)": -13.28, "ωB97M-V": -14.4, "ωB97M(2)": -13.66}}}, "doses": [{"dose": "Ti(C6H6)2", "sum": "Ti(C6H6)2(g) + 2 Si* → TiSi2(s) + 2 CHCHCC* + 4 H2(g) + 2 C2*", "steps": [{"step": "Ti(C6H6)2(g) → Ti(C6H6)2*", "rev-vdW-DF2": [-1.41, 0.0, 3.8, 3.7, 3.7], "r²SCAN+rVV10": [-1.49, 0.0, 3.8, 3.7, 3.7], "optB88-vdW": [-1.49, 0.0, 3.8, 3.7, 3.7], "RPBE": [-0.2, 0.0, 1.4, 1.3, 1.2]}, {"step": "Ti(C6H6)2* → Ti(cyclo[CCHCHCHCHCH])(C6H6)* + H*", "rev-vdW-DF2": [-1.54, 0.54, 7.1, 7.9, 8.4], "r²SCAN+rVV10": [-1.58, 0.6, 6.5, 7.3, 7.9], "optB88-vdW": [-1.58, 0.59, 6.6, 7.4, 8.0], "RPBE": [-0.92, 1.11, 1.1, 2.9, 4.1], "bonds_at_the_saddle": "C–H 1.69 Å", "log10_prefactor": 12.6}, {"step": "Ti(cyclo[CCHCHCHCHCH])(C6H6)* → Ti(C6H6)* + cyclo[CCHCHCHCHCH]*", "rev-vdW-DF2": [-0.38, 0.76, 4.7, 6.1, 7.1], "r²SCAN+rVV10": [-0.36, 0.83, 4.0, 5.5, 6.6], "optB88-vdW": [-0.24, 0.8, 4.3, 5.8, 6.8], "RPBE": [-0.13, 0.69, 5.4, 6.7, 7.6], "bonds_at_the_saddle": "Ti–C 3.13 Å", "log10_prefactor": 12.8}, {"step": "Ti(C6H6)* → Ti(cyclo[CCHCHCHCHCH])* + H*", "rev-vdW-DF2": [0.29, 0.98, 3.7, 5.3, 6.5], "r²SCAN+rVV10": [0.31, 0.98, 3.7, 5.3, 6.4], "optB88-vdW": [0.42, 1.0, 3.5, 5.1, 6.3], "RPBE": [0.64, 1.06, 2.8, 4.6, 5.8], "bonds_at_the_saddle": "C–H 1.75 Å", "log10_prefactor": 13.9}, {"step": "Ti(cyclo[CCHCHCHCHCH])* → Ti* + cyclo[CCHCHCHCHCH]*", "rev-vdW-DF2": [0.74, 1.7, -4.6, -1.5, 0.7], "r²SCAN+rVV10": [0.84, 1.79, -5.6, -2.3, 0.1], "optB88-vdW": [0.66, 1.59, -3.4, -0.5, 1.6], "RPBE": [0.83, 1.79, -5.6, -2.3, 0.0], "bonds_at_the_saddle": "Ti–C 2.29 Å", "log10_prefactor": 13.5}, {"step": "cyclo[CCHCHCHCHCH]* → cyclo[CCCHCHCHCH]* + H*", "times": "2", "rev-vdW-DF2": [0.2, 0.87, 5.4, 6.8, 7.8], "r²SCAN+rVV10": [0.16, 0.9, 5.1, 6.5, 7.5], "optB88-vdW": [0.18, 0.95, 4.6, 6.1, 7.1], "RPBE": [0.31, 1.02, 3.9, 5.5, 6.7], "bonds_at_the_saddle": "C–H 1.62 Å", "log10_prefactor": 14.4}, {"step": "cyclo[CCCHCHCHCH]* → cyclo[CCCCHCHCH]* + H*", "times": "2", "rev-vdW-DF2": [0.73, 1.26, 1.4, 3.5, 5.0], "r²SCAN+rVV10": [0.75, 1.37, 0.3, 2.6, 4.2], "optB88-vdW": [0.72, 1.39, 0.0, 2.4, 4.0], "RPBE": [0.71, 1.44, -0.5, 1.9, 3.6], "bonds_at_the_saddle": "C–H 1.82 Å", "log10_prefactor": 14.6}, {"step": "cyclo[CCCCHCHCH]* → CCHCHCHCC*", "times": "2", "rev-vdW-DF2": [-0.16, 1.16, 1.1, 3.2, 4.6], "r²SCAN+rVV10": [-0.22, 1.26, 0.1, 2.3, 3.9], "optB88-vdW": [-0.13, 1.26, 0.1, 2.3, 3.9], "RPBE": [0.07, 1.43, -1.7, 0.8, 2.6], "bonds_at_the_saddle": "C–C 1.99 Å", "log10_prefactor": 13.4}, {"step": "CCHCHCHCC* → CCCHCHCC* + H*", "times": "2", "rev-vdW-DF2": [0.3, 1.45, -0.4, 2.0, 3.7], "r²SCAN+rVV10": [0.43, 1.57, -1.7, 0.9, 2.8], "optB88-vdW": [0.43, 1.52, -1.1, 1.4, 3.2], "RPBE": [0.36, 1.58, -1.7, 0.9, 2.7], "bonds_at_the_saddle": "C–H 1.55 Å", "log10_prefactor": 14.8}, {"step": "CCCHCHCC* → CHCHCC* + C2*", "times": "2", "rev-vdW-DF2": [0.14, 1.74, -4.9, -1.7, 0.5], "r²SCAN+rVV10": [0.08, 1.78, -5.4, -2.1, 0.2], "optB88-vdW": [0.1, 1.69, -4.5, -1.3, 0.9], "RPBE": [0.11, 1.74, -5.0, -1.8, 0.5], "bonds_at_the_saddle": "C–C 2.26 Å", "log10_prefactor": 13.6}, {"step": "2 H* → H2*", "times": "4", "rev-vdW-DF2": [0.09, 0.53, 7.7, 8.7, 9.4], "r²SCAN+rVV10": [0.08, 0.51, 8.0, 8.9, 9.5], "optB88-vdW": [0.07, 0.58, 7.2, 8.2, 9.0], "RPBE": [0.02, 0.5, 8.0, 8.9, 9.6], "bonds_at_the_saddle": "H–H 1.12 Å", "log10_prefactor": 13.3}, {"step": "H2* → H2(g)", "times": "4", "rev-vdW-DF2": [0.39, 0.39, 10.4, 10.9, 11.3], "r²SCAN+rVV10": [0.43, 0.43, 9.9, 10.5, 11.0], "optB88-vdW": [0.38, 0.38, 10.4, 11.0, 11.3], "RPBE": [0.17, 0.17, 12.7, 12.8, 12.9], "log10_prefactor": 14.3}, {"step": "Ti* → Ti(s)", "reaction_energy_eV": {"rev-vdW-DF2": -0.28, "r²SCAN+rVV10": -0.21, "optB88-vdW": -0.27, "RPBE": -0.27}}, {"step": "1/2 Ti(s) + Si* → 1/2 TiSi2(s)", "times": "2", "reaction_energy_eV": {"rev-vdW-DF2": -0.21, "r²SCAN+rVV10": -0.22, "optB88-vdW": -0.13, "RPBE": -0.18}}]}, {"dose": "SiH4", "sum": "2 SiH4(g) → 4 H2(g) + 2 Si*", "steps": [{"step": "SiH4(g) → SiH4*", "times": "2", "rev-vdW-DF2": [-1.11, 0.0, 5.2, 5.1, 5.1], "r²SCAN+rVV10": [-1.18, 0.0, 5.2, 5.1, 5.1], "optB88-vdW": [-1.02, 0.0, 5.2, 5.1, 5.1], "RPBE": [-0.44, 0.0, 5.2, 5.1, 5.1]}, {"step": "SiH4* → SiH3* + H*", "times": "2", "rev-vdW-DF2": [-0.57, 0.07, 12.8, 12.9, 13.0], "r²SCAN+rVV10": [-0.65, 0.09, 12.7, 12.8, 12.9], "optB88-vdW": [-0.52, 0.09, 12.6, 12.7, 12.8], "RPBE": [-0.57, 0.06, 12.9, 13.0, 13.0], "bonds_at_the_saddle": "Si–H 2.00 Å", "log10_prefactor": 13.5}, {"step": "SiH3* → SiH2* + H*", "times": "2", "rev-vdW-DF2": [-0.07, 0.37, 9.9, 10.6, 11.0], "r²SCAN+rVV10": [-0.07, 0.4, 9.7, 10.3, 10.8], "optB88-vdW": [-0.06, 0.36, 10.0, 10.7, 11.1], "RPBE": [-0.03, 0.41, 9.5, 10.2, 10.7], "bonds_at_the_saddle": "Si–H 2.75 Å", "log10_prefactor": 13.8}, {"step": "SiH2* → SiH* + H*", "times": "2", "rev-vdW-DF2": [0.02, 0.31, 10.5, 11.0, 11.4], "r²SCAN+rVV10": [0.13, 0.35, 10.1, 10.7, 11.1], "optB88-vdW": [0.03, 0.34, 10.2, 10.7, 11.2], "RPBE": [0.09, 0.32, 10.4, 10.9, 11.3], "bonds_at_the_saddle": "Si–H 2.15 Å", "log10_prefactor": 13.7}, {"step": "SiH* → Si* + H*", "times": "2", "rev-vdW-DF2": [-0.06, 0.19, 11.5, 11.9, 12.1], "r²SCAN+rVV10": [-0.04, 0.22, 11.2, 11.6, 11.8], "optB88-vdW": [-0.04, 0.22, 11.2, 11.6, 11.8], "RPBE": [-0.04, 0.19, 11.6, 11.9, 12.1], "bonds_at_the_saddle": "Si–H 1.98 Å", "log10_prefactor": 13.5}, {"step": "2 H* → H2*", "times": "4", "values": "as above"}, {"step": "H2* → H2(g)", "times": "4", "values": "as above"}]}, {"dose": "H2", "sum": "2 CHCHCC* + 22 H2(g) + 2 C2* → 12 CH4(g)", "steps": [{"step": "CHCHCC* → C2H2* + C2*", "times": "2", "rev-vdW-DF2": [0.08, 1.79, -4.4, -1.2, 1.0], "r²SCAN+rVV10": [-0.08, 1.83, -4.8, -1.6, 0.7], "optB88-vdW": [0.08, 1.83, -4.9, -1.6, 0.7], "RPBE": [0.06, 1.88, -5.3, -2.0, 0.4], "bonds_at_the_saddle": "C–C 2.10 Å", "log10_prefactor": 14.5}, {"step": "H2(g) → H2*", "times": "22", "rev-vdW-DF2": [-0.39, 0.0, 5.8, 5.7, 5.7], "r²SCAN+rVV10": [-0.43, 0.0, 5.8, 5.7, 5.7], "optB88-vdW": [-0.38, 0.0, 5.8, 5.7, 5.7], "RPBE": [-0.17, 0.0, 5.8, 5.7, 5.7]}, {"step": "H2* → 2 H*", "times": "22", "rev-vdW-DF2": [-0.09, 0.43, 8.0, 8.7, 9.1], "r²SCAN+rVV10": [-0.08, 0.42, 8.2, 8.8, 9.2], "optB88-vdW": [-0.07, 0.51, 7.2, 8.0, 8.5], "RPBE": [-0.02, 0.48, 7.6, 8.3, 8.8], "bonds_at_the_saddle": "H–H 1.12 Å", "log10_prefactor": 12.5}, {"step": "C2H2* → 2 CH*", "times": "6", "rev-vdW-DF2": [-0.04, 1.14, 2.0, 4.0, 5.4], "r²SCAN+rVV10": [-0.25, 1.14, 2.0, 4.0, 5.4], "optB88-vdW": [-0.15, 1.13, 2.1, 4.0, 5.4], "RPBE": [0.13, 1.25, 0.9, 3.1, 4.6], "bonds_at_the_saddle": "C–C 2.20 Å", "log10_prefactor": 14.0}, {"step": "C2* + H* → CHC*", "times": "4", "rev-vdW-DF2": [-0.15, 0.78, 5.1, 6.6, 7.6], "r²SCAN+rVV10": [-0.16, 0.83, 4.6, 6.1, 7.2], "optB88-vdW": [-0.17, 0.81, 4.7, 6.2, 7.3], "RPBE": [-0.21, 0.79, 5.0, 6.5, 7.5], "bonds_at_the_saddle": "C–H 1.62 Å", "log10_prefactor": 13.4}, {"step": "CHC* + H* → CH2C*", "times": "4", "rev-vdW-DF2": [-0.49, 0.59, 6.8, 7.9, 8.7], "r²SCAN+rVV10": [-0.53, 0.59, 6.7, 7.9, 8.7], "optB88-vdW": [-0.55, 0.59, 6.8, 7.9, 8.7], "RPBE": [-0.68, 0.53, 7.4, 8.5, 9.2], "bonds_at_the_saddle": "C–H 1.72 Å", "log10_prefactor": 13.1}, {"step": "CH2C* + H* → CH2CH*", "times": "4", "rev-vdW-DF2": [-0.22, 0.53, 8.0, 8.9, 9.6], "r²SCAN+rVV10": [-0.28, 0.55, 7.8, 8.8, 9.5], "optB88-vdW": [-0.22, 0.58, 7.5, 8.5, 9.3], "RPBE": [-0.25, 0.54, 7.9, 8.9, 9.5], "bonds_at_the_saddle": "C–H 1.68 Å", "log10_prefactor": 13.6}, {"step": "CH2CH* → C2H2* + H*", "times": "4", "rev-vdW-DF2": [0.13, 0.69, 6.6, 7.7, 8.5], "r²SCAN+rVV10": [0.15, 0.69, 6.6, 7.7, 8.5], "optB88-vdW": [0.13, 0.73, 6.2, 7.3, 8.2], "RPBE": [0.15, 0.8, 5.4, 6.7, 7.6], "bonds_at_the_saddle": "C–H 1.49 Å", "log10_prefactor": 13.8}, {"step": "CH* + H* → CH2*", "times": "12", "rev-vdW-DF2": [-0.16, 0.63, 6.7, 7.8, 8.7], "r²SCAN+rVV10": [-0.13, 0.75, 5.5, 6.8, 7.8], "optB88-vdW": [-0.1, 0.73, 5.7, 7.0, 8.0], "RPBE": [-0.25, 0.57, 7.4, 8.4, 9.2], "bonds_at_the_saddle": "C–H 1.66 Å", "log10_prefactor": 13.4}, {"step": "CH2* + H* → CH3*", "times": "12", "rev-vdW-DF2": [-0.02, 0.78, 4.4, 5.9, 6.9], "r²SCAN+rVV10": [-0.04, 0.8, 4.1, 5.7, 6.7], "optB88-vdW": [-0.06, 0.77, 4.5, 5.9, 7.0], "RPBE": [-0.19, 0.7, 5.2, 6.6, 7.5], "bonds_at_the_saddle": "C–H 1.67 Å", "log10_prefactor": 12.7}, {"step": "CH3* + H* → CH4*", "times": "12", "rev-vdW-DF2": [-0.33, 0.63, 7.4, 8.5, 9.3], "r²SCAN+rVV10": [-0.35, 0.66, 7.1, 8.3, 9.1], "optB88-vdW": [-0.35, 0.63, 7.4, 8.5, 9.4], "RPBE": [-0.51, 0.54, 8.4, 9.3, 10.0], "bonds_at_the_saddle": "C–H 1.75 Å", "log10_prefactor": 14.1}, {"step": "CH4* → CH4(g)", "times": "12", "rev-vdW-DF2": [0.44, 0.44, 9.9, 10.6, 11.0], "r²SCAN+rVV10": [0.51, 0.51, 9.2, 10.0, 10.5], "optB88-vdW": [0.46, 0.46, 9.8, 10.4, 10.9], "RPBE": [0.04, 0.04, 13.0, 13.1, 13.1], "log10_prefactor": 14.5}]}]}, "competing_reactions": {"fastest_steps_of_each_reactant_and_ligand": {"Ti(C6H6)2*": [{"step": "Ti(C6H6)2* → Ti(cyclo[CCHCHCHCHCH])(C6H6)* + H*", "values": "as above"}, {"step": "Ti(C6H6)2* → Ti(C6H6)* + C6H6*", "rev-vdW-DF2": [-2.03, 0.56, 6.2, 7.1, 7.8], "r²SCAN+rVV10": [-2.06, 0.59, 5.9, 6.9, 7.6], "optB88-vdW": [-1.97, 0.55, 6.3, 7.2, 7.9], "RPBE": [-1.34, 1.08, 0.6, 2.6, 3.9], "bonds_at_the_saddle": "Ti–C 2.32 Å", "log10_prefactor": 12.0}, {"step": "Ti(C6H6)2* → Ti(C6H6)2(g)", "rev-vdW-DF2": [1.41, 1.41, 2.4, 4.8, 6.5], "r²SCAN+rVV10": [1.49, 1.49, 1.6, 4.2, 6.0], "optB88-vdW": [1.49, 1.49, 1.6, 4.2, 5.9], "RPBE": [0.2, 0.2, 13.0, 13.1, 13.1], "log10_prefactor": 17.3}], "SiH4*": [{"step": "SiH4* → SiH3* + H*", "values": "as above"}, {"step": "SiH4* → SiH4(g)", "rev-vdW-DF2": [1.11, 1.11, 4.5, 6.4, 7.8], "r²SCAN+rVV10": [1.18, 1.18, 3.7, 5.8, 7.2], "optB88-vdW": [1.02, 1.02, 5.5, 7.2, 8.5], "RPBE": [0.44, 0.44, 11.6, 12.3, 12.8], "log10_prefactor": 16.2}], "H2*": [{"step": "H2* → H2(g)", "values": "as above"}, {"step": "H2* → 2 H*", "values": "as above"}], "C6H6*": [{"step": "C6H6* → C6H6(g)", "rev-vdW-DF2": [1.46, 1.46, 2.0, 4.5, 6.3], "r²SCAN+rVV10": [1.47, 1.47, 1.9, 4.4, 6.2], "optB88-vdW": [1.42, 1.42, 2.4, 4.9, 6.6], "RPBE": [0.1, 0.1, 13.0, 13.1, 13.1], "log10_prefactor": 17.4}, {"step": "C6H6* → cyclo[CCHCHCHCHCH]* + H*", "rev-vdW-DF2": [0.11, 1.37, -0.1, 2.1, 3.7], "r²SCAN+rVV10": [0.12, 1.45, -0.9, 1.5, 3.2], "optB88-vdW": [0.15, 1.47, -1.2, 1.3, 3.0], "RPBE": [0.29, 1.57, -2.2, 0.4, 2.3], "bonds_at_the_saddle": "C–H 1.67 Å", "log10_prefactor": 14.2}]}, "the_precursor_alone": {"about": "One dose and purge of the precursor on the clean face at 400 °C, in rev-vdW-DF2's simulation.", "gases_given_off_less_taken_up_per_nm2": {"H2(g)": 6.0, "Ti(C6H6)2(g)": -1.6, "C6H6(g)": 0.32, "C2H2(g)": 0.07}, "left_on_each_nm2": {"C2*": 3.3, "Si*": 3.1, "CHCHCC*": 1.9, "CCCHCHCC*": 0.35, "CCHC*": 0.11}, "one_of_its_routes": "TiSi2(s) + Ti(C6H6)2(g) → 2 TiSi(s) + 2 CCCHCHCC* + 4 H2(g)", "steps": [{"step": "Ti(C6H6)2(g) → Ti(C6H6)2*", "values": "as above"}, {"step": "Ti(C6H6)2* → Ti(cyclo[CCHCHCHCHCH])(C6H6)* + H*", "values": "as above"}, {"step": "Ti(cyclo[CCHCHCHCHCH])(C6H6)* → Ti(C6H6)* + cyclo[CCHCHCHCHCH]*", "values": "as above"}, {"step": "Ti(C6H6)* → Ti(cyclo[CCHCHCHCHCH])* + H*", "values": "as above"}, {"step": "Ti(cyclo[CCHCHCHCHCH])* → Ti* + cyclo[CCHCHCHCHCH]*", "values": "as above"}, {"step": "cyclo[CCHCHCHCHCH]* → cyclo[CCCHCHCHCH]* + H*", "times": "2", "values": "as above"}, {"step": "cyclo[CCCHCHCHCH]* → cyclo[CCCCHCHCH]* + H*", "times": "2", "values": "as above"}, {"step": "cyclo[CCCCHCHCH]* → CCHCHCHCC*", "times": "2", "values": "as above"}, {"step": "CCHCHCHCC* → CCCHCHCC* + H*", "times": "2", "values": "as above"}, {"step": "2 H* → H2*", "times": "4", "values": "as above"}, {"step": "H2* → H2(g)", "times": "4", "values": "as above"}, {"step": "Ti* → Ti(s)", "values": "as above"}, {"step": "TiSi2(s) → TiSi(s) + Si*", "times": "2", "reaction_energy_eV": {"rev-vdW-DF2": -0.51, "r²SCAN+rVV10": -0.6, "optB88-vdW": -0.61, "RPBE": -0.53}}, {"step": "1/2 Ti(s) + Si* → 1/2 TiSi2(s)", "times": "2", "values": "as above"}]}, "by_thermodynamics": {"about": "Each reactant's most favourable overall reaction by itself or with the film, whatever its rate, among the calculated solids and this network's gases, by rev-vdW-DF2's free energy at 300 °C.", "Ti(C6H6)2": {"reaction": "11/3 TiSi2(s) + Ti(C6H6)2(g) → 22/3 SiC(s) + 14/3 TiC(s) + 6 H2(g)", "electronic energy, and free energy at 200, 300 and 400 °C with each gas at 1 bar, in eV": {"rev-vdW-DF2": [-7.34, -10.82, -11.26, -11.71], "r²SCAN+rVV10": [-8.46, -11.94, -12.38, -12.83], "optB88-vdW": [-8.57, -12.06, -12.5, -12.94], "RPBE": [-3.39, -6.87, -7.31, -7.76]}, "agreement": "The functionals agree on the sign at 300 °C, where they differ by up to 5.19 eV, or 48% of its mean size."}, "SiH4": {"reaction": "SiH4(g) → Si(s) + 2 H2(g)", "electronic energy, and free energy at 200, 300 and 400 °C with each gas at 1 bar, in eV": {"rev-vdW-DF2": [-0.24, -0.74, -0.84, -0.94], "r²SCAN+rVV10": [-0.18, -0.69, -0.78, -0.88], "optB88-vdW": [-0.2, -0.7, -0.8, -0.9], "RPBE": [0.0, -0.51, -0.6, -0.7]}, "agreement": "The functionals agree on the sign at 300 °C, where they differ by up to 0.24 eV, or 32% of its mean size."}, "H2": "none"}, "decomposition_in_the_gas": {"method": "Single points in Gaussian bases in our DFT code, on PBE0-D3(BJ) structures, for the single steps that a search with the learned potential OrbMol-v2 found likeliest. Saddles have transition-state theory's rates, and bonds that break without one a ceiling, from rejoining at every collision. The rates are for 10 Pa of the vapour in 100 Pa of N2, and are forward ones alone, so less is lost where the products rejoin. Surfaces, chains and routes of several steps aren't counted, and can be far faster. Against 5 measured rates of silanes' and aluminium alkyls' eliminations at high pressure, the rates were off by a mean factor of 18.1 in ωB97M-V, 19.8 in PBE0-D3(BJ) and 86.0 in r²SCAN-D4. As free-energy barriers, in ωB97M-V, 8 differences between them of over 0.2 eV (0.68 on average) were 29% off, and 100% had the right sign. So ωB97M-V missed our pass mark (tenfold, with differences under 50% off and 85% right in sign). No transition metal's rate was checked, nor the slowing at low pressure. These rates aren't in the simulation.", "Ti(C6H6)2": {"fastest_at_400_°C": "Ti(C6H6)2 → Ti(C6H6) + C6H6", "doubts": ["Some of these results are doubtful; see the notes after them."], "log10 of a ceiling on the calculated channels' forward rate per second at 200, 300 and 400 °C": {"ωB97M-V": [-10.7, -5.3, -1.5], "PBE0-D3(BJ)": [-13.1, -7.3, -3.2], "r²SCAN-D4": [-14.2, -8.2, -4.0], "ωB97M(2)": [-18.5, -11.7, -7.0], "CCSD(T)": [-18.9, -12.1, -7.3]}, "notes_on_the_results": {"doubts": ["The fastest channel, Ti(C6H6)2 → Ti(C6H6) + C6H6, needs a change of spin, so its real rate may be lower by many powers of ten.", "ωB97M-V's energy of Ti(C6H6)2 → Ti(C6H6) + C6H6 is 75 kJ/mol below CCSD(T)'s 360 (both electronic), so the main value is unsure.", "The energy of Ti(C6H6)2 → Ti(C6H6) + C6H6 by ωB97M(2) lies 39 kJ/mol outside the other functionals' 286 to 318 (all electronic). Either side may be wrong."]}}, "SiH4": {"fastest_at_400_°C": "SiH4 → SiH2 + H2", "doubts": ["This molecule is one of the check's. At 837 °C and high pressure, ωB97M-V's rate for single molecules is 7.4 times too slow."], "log10 of the calculated channels' forward rate per second at 200, 300 and 400 °C": {"ωB97M-V": [-13.9, -9.4, -6.3], "PBE0-D3(BJ)": [-14.8, -10.2, -6.9], "r²SCAN-D4": [-15.2, -10.5, -7.2], "ωB97M(2)": [-14.9, -10.2, -7.0], "CCSD(T)": [-14.4, -9.8, -6.7]}}, "H2": {"fastest_at_400_°C": "H2 → 2 H", "log10 of a ceiling on the calculated channels' forward rate per second at 200, 300 and 400 °C": {"ωB97M-V": [-39.8, -31.6, -25.8], "PBE0-D3(BJ)": [-38.0, -30.1, -24.5], "r²SCAN-D4": [-39.4, -31.3, -25.6], "ωB97M(2)": [-39.8, -31.6, -25.8], "CCSD(T)": [-40.2, -31.9, -26.1]}}}}, "simulated_growth": {"about": "Simulated every 25 °C. Growth is the metal's atoms a nm² in the last cycle, and counts from 0.15. It's unlimited, as in chemical vapour deposition, if it's over 30 or if a dose of the precursor by itself still deposits over a quarter as much after 200 to 1,900 s of it, on the shared steps, which lack any traps or routes that this cycle's add. That deposit may then still be changing, by tenfold or more. What one reactant deposits otherwise is named at about that share, and etching is a net loss of the metal. Such rates assume an endless supply of gas. Self-limited growth needn't be saturated, since the cycle may clear the residues that stop a reactant by itself. A window is where growth is self-limited, the metal's share of the deposit is within 9 at.% of the film's, the precursor doesn't go on depositing with its residues, and no foreign solid is named. One is named only if it's favoured at the end of every dose (in unlimited growth, of the precursor's), among the elements and the incomplete set of compounds, nearly all binary, that were calculated. The face also has to hold over one atom a nm² of each of its foreign elements, even if only in whole ligands, so a solid may be favoured within a window too. Of several, the one that gains most for each of its atoms is named, though another may be more stable. All four functionals put every checked deposition from a halide, a carbonyl or RuO4 too far uphill, by about half of its enthalpy's mean size, so a lack of growth, or etching, may be false even where they agree.", "doubt": "The precursor's carbon has no sink in the model's main runs, so any that stays shuts the face, and limits the growth by assumption. A lack of deposition by the precursor alone, or a window's upper end, is therefore no sign that it's stable. In the other limit, if its carbon can also become graphite with no barrier, which may be too easy, the precursor alone first goes on depositing at 325 °C in rev-vdW-DF2. Only bare C atoms and chains become graphite, so any other fragments can jam the face, and delay that by over 100 K. Near or below the simulated amounts of Si*, DFT's layers rebuild the face or react, so their saturation is unsure, and a real face may go on reacting. Whether rev-vdW-DF2 has a window rests on which adsorbates are assumed to crowd each other.", "rev-vdW-DF2": {"outcomes": {"50 °C": "no growth of TiSi2", "75 to 275 °C": "no growth of TiSi2, with solid SiC favoured", "300 to 325 °C": "self-limited growth, with solid SiC favoured", "350 to 400 °C": "self-limited growth", "425 to 650 °C": "self-limited growth, with solid SiC favoured"}, "°C": [100, 150, 200, 250, 300, 350, 400], "Ti in a cycle": [0, 0, 0, 0.055, 0.36, 1.5, 1.6], "Si in a cycle": [0, 0, 0, 0.11, 0.72, 3.0, 3.1], "Ti from the precursor alone, with no sink for its carbon": [0, 0, 0, 0.01, 0, 0, 0], "Ti from the precursor alone, if its residues can form solids, and its carbon graphite, with no barrier": [0, 0, 0, 0.011, 0.0072, 1.5, 2.9], "still_changing_in_the_last_cycle": "250 °C", "earlier_cycles_that_did_grow_where_the_last_doesn't,_if_ten_or_more": {"275 °C": 23}, "C left in broken ligands by its first dose": [12, 16, 17, 17, 17, 17, 17], "at_275_°C_where_the_cycles_give_no_growth": {"left_on_each_nm2": {"Si*": 15, "CHCHCC*": 3.4, "Ti(cyclo[CCHCHCHCHCH])*": 0.29, "CCCHCHCC*": 0.076}, "most_limiting_step": "CHCHCC* → C2H2* + C2*, in the dose and purge of H2. Its barrier on the bare face is 1.79 eV. Made ten times faster both ways, it raises the growth a few cycles later from 0.089 to 0.28, the most of 32 tried that pile up no residue. Over the last 20 of 200 more cycles the mean growth is 0.33 with that haste, and 0.089 without."}}, "r²SCAN+rVV10": {"outcomes": {"50 to 75 °C": "no growth of TiSi2", "100 to 275 °C": "no growth of TiSi2, with solid SiC favoured", "300 to 325 °C": "self-limited growth, with solid SiC favoured", "350 to 650 °C": "self-limited growth"}, "°C": [100, 150, 200, 250, 300, 350, 400], "Ti in a cycle": [0, 0, 0, 0.017, 0.2, 1.5, 1.6], "Si in a cycle": [0, 0, 0, 0.034, 0.39, 3.1, 3.3], "Ti from the precursor alone, with no sink for its carbon": [0, 0, 0, 0, 0.018, 0, 0], "Ti from the precursor alone, if its residues can form solids, and its carbon graphite, with no barrier": [0, 0, 0, 0, 0.029, 0.26, 2.5], "still_changing_in_the_last_cycle": "275 °C", "C left in broken ligands by its first dose": [12, 17, 17, 17, 17, 17, 17], "at_275_°C_where_the_cycles_give_no_growth": {"left_on_each_nm2": {"Si*": 14, "CHCHCC*": 2.1, "Ti(cyclo[CCHCHCHCHCH])*": 1.2, "CCCHCHCC*": 0.11}, "most_limiting_step": "None was confirmed. Making Ti(cyclo[CCHCHCHCHCH])* → Ti* + cyclo[CCHCHCHCHCH]* ten times faster both ways raises the growth a few cycles later from 0.057 to 0.19, the most of 32 tried that pile up no residue, but that gain fades. Over the last 20 of 200 more cycles the mean growth is 0.011 with that haste, and 0.022 without. No other step was followed so long."}}, "optB88-vdW": {"outcomes": {"50 °C": "no growth of TiSi2", "75 to 275 °C": "no growth of TiSi2, with solid SiC favoured", "300 to 350 °C": "self-limited growth, with solid SiC favoured", "375 to 400 °C": "self-limited growth", "425 to 650 °C": "self-limited growth, with solid SiC favoured"}, "°C": [100, 150, 200, 250, 300, 350, 400], "Ti in a cycle": [0, 0, 0.013, 0.084, 0.27, 1.6, 1.7], "Si in a cycle": [0, 0, 0.025, 0.17, 0.55, 3.2, 3.4], "Ti from the precursor alone, with no sink for its carbon": [0, 0, 0, 0.0064, 0, 0, 0], "Ti from the precursor alone, if its residues can form solids, and its carbon graphite, with no barrier": [0, 0, 0, 0.012, 0, 1.4, 3.1], "still_changing_in_the_last_cycle": "225 to 250 °C", "earlier_cycles_that_did_grow_where_the_last_doesn't,_if_ten_or_more": {"250 °C": 66, "275 °C": 23}, "C left in broken ligands by its first dose": [10, 12, 15, 17, 16, 16, 16], "at_275_°C_where_the_cycles_give_no_growth": {"left_on_each_nm2": {"Si*": 14, "CHCHCC*": 3.9}, "most_limiting_step": "CHCHCC* → C2H2* + C2*, in the dose and purge of H2. Its barrier on the bare face is 1.83 eV. Made ten times faster both ways, it raises the growth a few cycles later from 0.097 to 0.56, the most of 30 tried that pile up no residue. Over the last 20 of 200 more cycles the mean growth is 0.85 with that haste, and 0.097 without."}}, "RPBE": {"outcomes": {"50 to 650 °C": "no growth of TiSi2"}, "°C": [100, 150, 200, 250, 300, 350, 400], "Ti in a cycle": [0, 0, 0, 0, 0, 0, 0], "Si in a cycle": [0, 0, 0, 0, 0, 0, 0], "Ti from the precursor alone, with no sink for its carbon": [0, 0, 0, 0, 0, 0, 0], "Ti from the precursor alone, if its residues can form solids, and its carbon graphite, with no barrier": [0, 0, 0, 0, 0, 0, 0], "C left in broken ligands by its first dose": [0, 0, 0, 0, 0, 0, 0], "at_400_°C_where_the_cycles_give_no_growth": {"left_on_each_nm2": {"Si*": 14}, "most_limiting_step": "Ti(C6H6)2* → Ti(cyclo[CCHCHCHCHCH])(C6H6)* + H*, in the dose and purge of Ti(C6H6)2. Its barrier on the bare face is 1.11 eV. Made ten times faster both ways, it raises the growth a few cycles later from 7.8e-07 to 5.3e-06, the most of 29 tried that pile up no residue. Over the last 20 of 200 more cycles the mean growth is 5.3e-06 with that haste, and 7.8e-07 without."}}, "rev-vdW-DF2, if every adsorbate crowds every other": {"50 to 175 °C": "no growth of TiSi2", "200 to 225 °C": "no growth of TiSi2, with solid SiC favoured", "250 to 650 °C": "no growth of TiSi2"}}, "one_simulated_cycle": {"about": "Cycle 5 of rev-vdW-DF2's simulation at 375 °C, on each nm². Only the largest amounts are given.", "doses": [{"dose": "Ti(C6H6)2", "gases_given_off_less_taken_up": {"H2(g)": 5.7, "Ti(C6H6)2(g)": -1.5, "C6H6(g)": 0.3, "C2H2(g)": 0.024}, "left_after_its_purge": {"Si*": 12, "C2*": 2.6, "CHCHCC*": 2.3, "CCCHCHCC*": 0.32, "CCHC*": 0.091}, "change_in_solids": {"TiSi2(s)": 1.5, "TiSi(s)": 0.036}}, {"dose": "SiH4", "gases_given_off_less_taken_up": {"H2(g)": 6.4, "SiH4(g)": -3.1, "C2H2(g)": 0.035}, "left_after_its_purge": {"Si*": 15, "C2*": 3.0, "CHCHCC*": 2.0, "CCCHCHCC*": 0.33, "CCHC*": 0.16}, "change_in_solids": {"TiSi2(s)": 0.051, "TiSi(s)": -0.036}}, {"dose": "H2", "gases_given_off_less_taken_up": {"H2(g)": -30, "CH4(g)": 16, "C2H4(g)": 0.37, "C2H2(g)": 0.16}, "left_after_its_purge": {"Si*": 15}, "change_in_solids": {}}]}, "simulated_window_up_to_400_°C": {"rev-vdW-DF2": "350 to 400 °C", "r²SCAN+rVV10": "350 to 400 °C", "optB88-vdW": "375 to 400 °C", "RPBE": "none", "agreement": "The functionals disagree on whether there is one.", "rev-vdW-DF2, if every adsorbate crowds every other": "none", "what the precursor's own deposition leaves of each window if its carbon can also become graphite with no barrier": {"rev-vdW-DF2": "none", "r²SCAN+rVV10": "350 °C", "optB88-vdW": "none"}, "caveat": "Within rev-vdW-DF2's window, a long dose of the precursor by itself favours solid C. It might go on decomposing on that solid, which the model can't show, so a real window may end far lower.", "solids_within_a_cycle": "At 375 °C rev-vdW-DF2 favours solid C after Ti(C6H6)2, by 0.79 eV an atom; and SiC after SiH4, by 0.93 eV an atom. The model keeps such atoms on top, for another dose to remove, so a real film may be less pure, or that solid.", "self-limited growth, without the window's other conditions": {"rev-vdW-DF2": "300 to 400 °C", "r²SCAN+rVV10": "300 to 400 °C", "optB88-vdW": "300 to 400 °C", "RPBE": "none"}}}